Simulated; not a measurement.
{"formula": "BaPt4In6", "space_group": "P-6m2", "property": "electric field gradients and quadrupole couplings", "method": {"name": "r²SCAN", "program": "dft", "known_error": "These runs use's own PAW data, which differ from the ground state's."}, "notes": ["The gradients are for atoms at rest. Vzz is the tensor's principal value of largest size. A coupling is the size of eQVzz/h, for the isotope's tabulated quadrupole moment Q (Stone, IAEA, INDC(NDS)-0833, 2021). A site's number counts its element's sites in the structure's order.", "Spin–orbit coupling is left out, which can move the gradients at and beside Pt and In. In our tests it moved some heavy elements' by next to nothing, and Bi's in Bi₂Se₃ by over half.", "At Ba, In1 and In2, a coarser mesh of k-points may change the gradient by up to a quarter, or by 0.04 × 10²¹ V/m² where it is small."], "caution": "Some of these results are doubtful; see the notes after them.", "structure": {"cell": {"a": 7.855, "c": 4.429}, "sites": [["Ba", "1a", 0, 0, 0], ["Pt", "1c", "1/3", "2/3", 0], ["Pt", "3k", 0.7899, 0.2101, 0.5], ["In", "3j", 0.534, 0.466, 0], ["In", "3k", 0.197, 0.803, 0.5]], "relaxed_in": "r²SCAN", "starting_structure": "a calculated one from the Alexandria database"}, "values": {"sites": {"Ba": {"Vzz_1e21_V_per_m2": -6.35, "asymmetry": 0.0, "isotope": "137Ba", "quadrupole_coupling_size_MHz": 36.2, "highest_NQR_line_MHz": 18.1}, "Pt1": {"Vzz_1e21_V_per_m2": -10.2, "asymmetry": 0.0, "Vzz_axis": "along c"}, "Pt2": {"Vzz_1e21_V_per_m2": -6.31, "asymmetry": 0.79, "Vzz_axis": "at right angles to c"}, "In1": {"Vzz_1e21_V_per_m2": -5.45, "asymmetry": 0.83, "isotope": "115In", "quadrupole_coupling_size_MHz": 102, "highest_NQR_line_MHz": 16.0}, "In2": {"Vzz_1e21_V_per_m2": 4.96, "asymmetry": 0.39, "isotope": "115In", "quadrupole_coupling_size_MHz": 92.5, "highest_NQR_line_MHz": 15.2}}}, "ground_state": {"method": "r²SCAN", "program": "dft", "energy_above_hull_meV_per_atom": 0, "magnetic_order": "none"}, "notes_on_the_results": {"notes": ["At Pt1, a coarser mesh of k-points changes the gradient by 17%.", "At Pt2, a coarser mesh of k-points changes the gradient by 7%.", "By Löwdin's projections in the DFT code, Pt1's d orbitals hold 9.09 electrons, and dxy + dx²−y² − (dxz + dyz)/2 − dz² is 0.00, with z along the axis of Vzz; Pt2's d orbitals hold 9.10 electrons, and dxy + dx²−y² − (dxz + dyz)/2 − dz² is −0.02, with z along the axis of Vzz. These counts move charge from anions to cations, so they compare only between sites with like neighbours, and to about 0.03 electron. A positive imbalance makes Vzz more positive, but uneven p orbitals, which aren't counted, often outweigh it.", "The gradient at Pt1 and Pt2 is what is left of large parts that cancel.", "We haven't compared a gradient at Pt1 and Pt2 with measurement, so the known error doesn't cover it.", "Where the asymmetry is near 1, Vzz's sign and axis say little."]}, "run_times": {"this_property": ["r²SCAN single point with electric field gradients (11 atoms, 896 k-points): 74 s on 4 vCPUs (Intel Xeon).", "r²SCAN single point with electric field gradients on a coarser k-mesh as a check (11 atoms, 539 k-points): 38 s on 4 vCPUs (Intel Xeon).", "r²SCAN single point (11 atoms, 539 k-points): 50 s on 4 vCPUs (AMD EPYC).", "Together these used 11 vCPU-minutes."]}}